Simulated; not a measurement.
{"formula": "CsMnGaF6", "space_group": "Imma", "property": "magnetocrystalline anisotropy and orbital moments", "method": {"name": "r²SCAN with spin–orbit coupling, in the projected form, by second variation, without the spins' canting", "program": "dft", "known_error": "On insulators with first-row d³ or high-spin d⁵ ions in our tests, it missed the measured anisotropy by up to 0.35 meV per magnetic atom. On eight of those in the DFT code, second variation missed by up to 0.13 meV, which was half of that crystal's measured value, and gave the wrong sign for one with a tiny anisotropy. r²SCAN has no unique form for spins that can tilt. On 60 random magnets with small cells, in the DFT code but with older PAW data and coarser k-meshes, the spin–orbit part in its multicollinear form, which we trust less, differed from the projected form's by a median of 21%, and had the other sign for 6."}, "notes": ["These values belong to the calculated collinear order, which may well not be the real one, and another order would have others.", "Spin–orbit coupling is added to the collinear state by second variation. In r²SCAN the spin moments within atomic spheres are Mn ±4.21 μB. This calculation leaves out the U, so its moments and gap differ from the ground state's. Without spin–orbit coupling, and on a rough k-mesh, the gap is about 2.9 eV.", "The anisotropy is for 0 K, and includes the dipolar energy.", "The remaining notes are on the crystal's structure and ground state.", "In our tests on five chlorides and bromides, the gap in r²SCAN with a U was up to 1.5 eV too narrow. We have tested no fluoride, whose gap may be several eV too narrow.", "r²SCAN+U can choose the wrong magnetic order, or give one to a crystal that really has none."], "caution": "Some of these results are doubtful; see the notes after them.", "structure": {"cell": {"a": 7.428, "b": 7.467, "c": 10.44}, "sites": [["Cs", "4e", 0, 0.25, 0.6196], ["Mn", "4a", 0, 0, 0], ["Ga", "4c", 0.25, 0.25, 0.25], ["F", "4e", 0, 0.25, 0.2966], ["F", "4e", 0, 0.25, 0.9143], ["F", "16j", 0.214, 0.0715, 0.1266]], "relaxed_in": "r²SCAN+U (U = 1.7 eV on Mn)", "starting_structure": "a calculated one from the Alexandria database"}, "values": {"anisotropy_constant_MJ_per_m3": 0.011, "anisotropy_energy_meV_per_magnetic_atom": 0.01, "easy_axis": "a", "hard_axis": "b", "direction_is_clear_of_the_known_error": false}, "ground_state": {"method": "r²SCAN+U", "program": "dft", "energy_above_hull_meV_per_atom": 7, "magnetic_order": "antiferromagnetic"}, "notes_on_the_results": {"notes": ["In the calculated order, spins are opposed in all of the Mn–Mn pairs at 3.73 Å. The real crystal's pattern can be another.", "The easiest direction comes out as a. Spins along c cost 0.0103 meV per magnetic atom more, and along b, the hardest, 0.0723. The barrier between the first two is K = 0.0114 MJ/m³. K is less than semilocal functionals usually miss by in an insulator, so which direction is easier isn't settled.", "In meV per magnetic atom, the energy along c less that along a is made of +0.0035 from spin–orbit coupling in second variation and +0.0068 from the dipolar fields between the atoms (without a sample's shape). Half the change in each element's spin–orbit energy is Cs +0.0002, Mn +0.0052, Ga −0.0004, F −0.0014. That splits what two elements cause together equally between them, and would add up to the first part if second order were exact.", "Orbital moments projected on orthogonalised (Löwdin) atomic orbitals are all under 0.002 μB.", "The dipolar part is summed over the spin density of the run without spin–orbit coupling. It leaves out each atom's field on itself, taking an atom to be all the points that lie nearest to it. With touching spheres as the atoms, it would be +0.0039 meV per magnetic atom, in place of +0.0068.", "In its projected form, r²SCAN sees the spin density only along the direction that is being tested, so a tilt of the spins away from that direction has no exchange field. Symmetry lets the spins cant when they lie along some of these directions. The projected form leaves out the energy of that canting, which can exceed the whole anisotropy, and reverse its sign. Second variation in the multicollinear form, which includes canting but can also give an ion a false anisotropy, above all one of spin ½, would make the whole energy along c less that along a +0.0113 meV per magnetic atom, in place of +0.0103.", "The finest k-mesh has 216 points, with a smearing of 0.05 eV. The directions are compared by their free energies at that smearing. The PAW data and the cutoff, of 627 eV, are the defaults of the DFT code.", "The remaining notes are on the crystal's structure and ground state.", "The crystal lies 7 meV per atom above another structure of this formula, one built by analogy with a form of CsAgGaF₆, in space group Pnma."]}, "run_times": {"this_property": ["r²SCAN single point (18 atoms, 3×3×3 k-mesh, spin-polarised): 19 s on 4 vCPUs (Intel Xeon).", "NumPy and SciPy, dipolar sum over the spin density: 17 s on 4 vCPUs (Intel Xeon).", "r²SCAN single point with force-theorem magnetic anisotropy, continued from the converged state, 2 runs (18 atoms, 3×3×3 k-mesh, 6×6×6 k-mesh for the non-self-consistent bands, spin-polarised): 3.2 to 4.1 min each on 4 vCPUs (Intel Xeon).", "Together these used 32 vCPU-minutes."]}}